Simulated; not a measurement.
{"formula": "HfO2", "crystal": "monoclinic HfO2", "space_group": "P2_1/c", "property": "how much a point defect lowers the lattice thermal conductivity", "of": {"defect": "W on Hf's site", "site": "4e (0.2237, 0.0417, 0.2922)", "charge": 2, "unpaired_electrons": 0, "guest's_distance_from_that_site_in_r²SCAN_Å": 0.03, "masses_amu": {"W": 183.8, "Hf": 178.5}, "1e20_per_cm3_as_percent_of_the_atoms": 0.11}, "series": ["Defects on Hf's site in monoclinic HfO2, at a charge of +2, as scatterers of heat", "W on Hf's site in monoclinic HfO2, at each charge, as a scatterer of heat", "W on Hf's site in different crystals, at a charge of +2, as a scatterer of heat"], "method": {"programs": "VASP 6.6.1 for the forces, phono3py 4.13 for three-phonon scattering and the Boltzmann equation, FourPhonon 1.3 for four-phonon scattering, and our own scripts for the sum over the three lowest branches, isotope scattering (by Tamura's formula), relaxations, force constants and T-matrix", "steps": ["The defect's spin and starting structure were taken from a separate search of ours in VASP, among several structures. By that search's energies in r²SCAN, set against HSE06's band edges, this is its stable charge for Fermi levels from 0 to 2.76 eV above the valence-band top, in a gap of 5.68 eV.", "It was relaxed in r²SCAN in supercells of 72 and 144 sites, and from r²SCAN's structure in HSE06 and in PBEsol in 72, each at that method's own lattice constants, in a uniform background charge. Its distances and stretching constants are given for the large supercell in r²SCAN, and for the small one in the other two.", "In each of those, force constants were calculated for the guest and its first neighbours, and for any far-moved or spin-bearing atoms and their neighbours, by moves of ±0.02 Å, with symmetry used for equivalent atoms. In r²SCAN's small supercell that was done for the nearest 14 atoms, out to about the second neighbours, and every method takes the outer ones' part from there. HSE06 and PBEsol take the change from the small supercell to the large one from r²SCAN. Further out, to about 9 Å, the change in the force constants comes from the defect's strain and the pure crystal's third-order constants.", "Each phonon's rate of scattering is the T-matrix's, which holds to all orders for one defect in an endless crystal (after Mingo and others, 2010). It's averaged over the defect's orientations, multiplied by the concentration, and added to the phonon's other rates. A rate that is given for a frequency is a weighted mean over the phonons within about 12% of it, each scaled to it as the fourth power (or within about 20% and as the square, for the pure crystal's). So near a sharp resonance it can be far from the rate at that very frequency. Mass and bonds interfere, so their separate parts don't add up to the whole. A resonance here is a frequency at which one scattering channel's phase shift rises through an odd multiple of π/2, where that channel scatters as strongly as it can. It may be sharp or very broad, and is counted only if the shift goes on by at least 0.1π before it falls back. The shifts are found with the crystal's spectrum smoothed over about 0.2% of its highest frequency, so a resonance that needs a sharper feature of that spectrum, such as a flat band's edge, isn't counted. In 200 tests on coarser grids of frequencies and wavevectors, 96% gave the same result within 3%. In the others the lowest resonance moved by up to 60%, or was found on only one grid.", "The pure crystal was relaxed in each method, at 0 K and with no thermal expansion. HSE06's was relaxed in r²SCAN with the hybrid's change in the forces and stress added, as found in a supercell of 72 atoms.", "Its harmonic force constants come from moving each atom by ±0.02 Å, in r²SCAN in a supercell of 144 atoms. HSE06's and PBEsol's are those, plus the method's own difference from r²SCAN in 72 atoms. Each supercell has one k-point, away from Γ, and a cutoff of 420 eV. The dipoles' long-range part has VASP's Born charges in PBEsol, and the electronic permittivity in r²SCAN from our DFT code. It's multiplied by 1.03 in HSE06 and 0.92 in PBEsol, as fitted to their distant force constants.", "Its third- and fourth-order constants were fitted to the forces in small, randomly shaken supercells, in r²SCAN and in PBEsol. HSE06 has no fit of its own. It takes r²SCAN's, with the third order multiplied by 1.02, the ratio of the two methods' cubic forces in one shaken supercell.", "The conductivity is the lattice's alone, with three-phonon, four-phonon and natural isotope scattering, and is a mean over directions unless one is named. Relaxation times were summed over a mesh of 2,197 wavevectors, except in the three lowest branches, which our own script summed over 6,000 distinct ones that crowd towards Γ. There the three- and four-phonon rates are interpolated, with the three-phonon ones near Γ calculated on meshes two and four times as fine. For longer waves than were calculated, both are taken to fall as the square of the frequency. What the full solution of the Boltzmann equation adds to the relaxation times' result was taken from a mesh of 125 wavevectors, and the tunnelling between branches was added."], "known_error": "This method missed our pass mark against measurements at 300 K. For 11 impurities that give few free carriers, r²SCAN's added thermal resistivity is typically off by a factor of 1.6, either way, where the mark was 1.5. The worst three are off by 2.5 to 3, and the conductivity itself typically by 22%. Of 21 pairs of their samples that differ clearly, 15 are in the right order. A twelfth impurity gave no result. No oxide is in that check. It's much worse for dopants that give free carriers. For five in Si, 3C-SiC and GaN, the measured added resistivity is typically four times r²SCAN's, and can be far more, probably because the carriers' own scattering is left out. So these values aren't those of a crystal with that many free carriers. The change in the force constants is cut off beyond the nearest atoms, in every method alike. Against r²SCAN's own forces for a frozen sound wave, on ten dopants, that put the bonds' part of the scattering off by about 10% in the middle of the acoustic band, and by a typical factor of 1.5 (2.7 at worst) at the lowest frequencies tested, either way. Against published calculations of 12 defects, r²SCAN's added resistivity is within 40% for nine. For three shallow dopants it's about two to four times smaller than theirs, which we haven't explained."}, "results": {"r²SCAN": {"mean_conductivity_at_300_K_without_free_carriers_W_per_m_K": {"pure": 13.1, "1e17 per cm³": 13.1, "1e18 per cm³": 13.1, "1e19 per cm³": 13.0, "1e20 per cm³": 12.1, "1e21 per cm³": 8.42}, "defects_per_cm3_that_lower_it_by": {"a tenth": 1.4e+20, "half": "over 1e21"}, "with_1e20_defects_per_cm3": {"fall_at_300_K_percent": 7.7, "added_thermal_resistivity_at_300_K_m_K_per_kW": 6.4, "conductivity_at_300_K_with_part_of_the_scattering_W_per_m_K": {"the change of mass alone": 13.1, "the change of the bonds alone": 12.1}, "other_conductivities_W_per_m_K": {"along a, at 300 K": {"pure": 13.1, "with_defects": 12.1}, "along b, at 300 K": {"pure": 14.9, "with_defects": 13.7}, "across a and b, at 300 K": {"pure": 11.2, "with_defects": 10.4}, "at 200 K": {"pure": 21.7, "with_defects": 18.9}, "at 400 K": {"pure": 9.51, "with_defects": 9.01}, "at 600 K": {"pure": 6.32, "with_defects": 6.12}, "with boundaries that limit free paths to 20 nm, at 300 K": {"pure": 5.41, "with_defects": 5.02}, "with boundaries that limit free paths to 100 nm, at 300 K": {"pure": 8.42, "with_defects": 7.69}, "with boundaries that limit free paths to 1000 nm, at 300 K": {"pure": 11.4, "with_defects": 10.4}}, "below_which_half_of_the_heat_is_carried_by_relaxation_times_at_300_K": {"frequency_THz": {"pure": 2.3}, "free_path_nm": {"pure": 41}}, "mean_scattering_rates_of_phonons_at_300_K_per_ns": {"1.5 THz": {"by_the_defects": 0.9, "by_their_mass_alone": 0.0012, "by_their_bonds_alone": 0.9, "in_the_pure_crystal": 40}, "2 THz": {"by_the_defects": 3.6, "by_their_mass_alone": 0.0048, "by_their_bonds_alone": 3.5, "in_the_pure_crystal": 61}, "3 THz": {"by_the_defects": 23, "by_their_mass_alone": 0.044, "by_their_bonds_alone": 23, "in_the_pure_crystal": 120}, "4 THz": {"by_the_defects": 38, "by_their_mass_alone": 0.13, "by_their_bonds_alone": 38, "in_the_pure_crystal": 180}, "6 THz": {"by_the_defects": 55, "by_their_mass_alone": 0.16, "by_their_bonds_alone": 54, "in_the_pure_crystal": 330}, "8 THz": {"by_the_defects": 75, "by_their_mass_alone": 0.048, "by_their_bonds_alone": 76, "in_the_pure_crystal": 670}}}, "lowest_resonance": {"frequency_THz": 8.0}, "the_guest's_neighbours": [{"to": "1 O", "distance_Å": 1.87, "stretching_constant_eV_per_Å2": 15.8}, {"to": "1 O", "distance_Å": 1.89, "stretching_constant_eV_per_Å2": 12.0}, {"to": "1 O", "distance_Å": 1.97, "stretching_constant_eV_per_Å2": 8.1}, {"to": "1 O", "distance_Å": 2.01, "stretching_constant_eV_per_Å2": 6.9}, {"to": "1 O", "distance_Å": 2.03, "stretching_constant_eV_per_Å2": 5.1}, {"to": "1 O", "distance_Å": 2.14, "stretching_constant_eV_per_Å2": 1.6}, {"to": "1 O", "distance_Å": 2.17, "stretching_constant_eV_per_Å2": -1.4}], "Hf's_neighbours_in_the_pure_crystal": [{"to": "1 O", "distance_Å": 2.03, "stretching_constant_eV_per_Å2": 7.6}, {"to": "1 O", "distance_Å": 2.04, "stretching_constant_eV_per_Å2": 6.7}, {"to": "2 O", "stretching_constant_eV_per_Å2": 4.0}, {"to": "1 O", "distance_Å": 2.15, "stretching_constant_eV_per_Å2": 3.6}, {"to": "1 O", "distance_Å": 2.22, "stretching_constant_eV_per_Å2": 0.2}, {"to": "1 O", "distance_Å": 2.24, "stretching_constant_eV_per_Å2": 1.1}], "principal_stiffnesses_against_moving_that_atom_alone_eV_per_Å2": {"W": [35.9, 37.8, 39.6], "Hf in the pure crystal": [23.6, 24.7, 25.1]}}, "HSE06": {"mean_conductivity_at_300_K_without_free_carriers_W_per_m_K": {"pure": 13.0, "1e17 per cm³": 13.0, "1e18 per cm³": 13.0, "1e19 per cm³": 12.9, "1e20 per cm³": 12.0, "1e21 per cm³": 8.24}, "defects_per_cm3_that_lower_it_by": {"a tenth": 1.3e+20, "half": "over 1e21"}, "with_1e20_defects_per_cm3": {"fall_at_300_K_percent": 8.2, "added_thermal_resistivity_at_300_K_m_K_per_kW": 6.9, "conductivity_at_300_K_with_part_of_the_scattering_W_per_m_K": {"the change of mass alone": 13.0, "the change of the bonds alone": 12.0}, "other_conductivities_W_per_m_K": {"along a, at 300 K": {"pure": 13.2, "with_defects": 12.1}, "along b, at 300 K": {"pure": 14.6, "with_defects": 13.3}, "across a and b, at 300 K": {"pure": 11.4, "with_defects": 10.5}, "at 200 K": {"pure": 21.7, "with_defects": 18.7}, "at 400 K": {"pure": 9.49, "with_defects": 8.95}, "at 600 K": {"pure": 6.31, "with_defects": 6.1}, "with boundaries that limit free paths to 20 nm, at 300 K": {"pure": 5.4, "with_defects": 4.98}, "with boundaries that limit free paths to 100 nm, at 300 K": {"pure": 8.4, "with_defects": 7.61}, "with boundaries that limit free paths to 1000 nm, at 300 K": {"pure": 11.3, "with_defects": 10.3}}, "below_which_half_of_the_heat_is_carried_by_relaxation_times_at_300_K": {"frequency_THz": {"pure": 2.3}, "free_path_nm": {"pure": 41}}, "mean_scattering_rates_of_phonons_at_300_K_per_ns": {"1.5 THz": {"by_the_defects": 0.92, "by_their_mass_alone": 0.0012, "by_their_bonds_alone": 0.92, "in_the_pure_crystal": 40}, "2 THz": {"by_the_defects": 3.8, "by_their_mass_alone": 0.0047, "by_their_bonds_alone": 3.7, "in_the_pure_crystal": 61}, "3 THz": {"by_the_defects": 27, "by_their_mass_alone": 0.044, "by_their_bonds_alone": 27, "in_the_pure_crystal": 120}, "4 THz": {"by_the_defects": 40, "by_their_mass_alone": 0.13, "by_their_bonds_alone": 40, "in_the_pure_crystal": 190}, "6 THz": {"by_the_defects": 59, "by_their_mass_alone": 0.15, "by_their_bonds_alone": 58, "in_the_pure_crystal": 330}, "8 THz": {"by_the_defects": 79, "by_their_mass_alone": 0.061, "by_their_bonds_alone": 80, "in_the_pure_crystal": 670}}}, "lowest_resonance": {"frequency_THz": 8.0}, "the_guest's_neighbours": [{"to": "1 O", "distance_Å": 1.86, "stretching_constant_eV_per_Å2": 16.8}, {"to": "1 O", "distance_Å": 1.89, "stretching_constant_eV_per_Å2": 11.3}, {"to": "1 O", "distance_Å": 1.96, "stretching_constant_eV_per_Å2": 8.6}, {"to": "1 O", "distance_Å": 1.99, "stretching_constant_eV_per_Å2": 7.4}, {"to": "1 O", "distance_Å": 2.01, "stretching_constant_eV_per_Å2": 6.0}, {"to": "1 O"}, {"to": "1 O"}], "Hf's_neighbours_in_the_pure_crystal": [{"to": "1 O", "distance_Å": 2.03, "stretching_constant_eV_per_Å2": 7.2}, {"to": "1 O", "distance_Å": 2.04, "stretching_constant_eV_per_Å2": 6.5}, {"to": "2 O", "stretching_constant_eV_per_Å2": 4.0}, {"to": "1 O", "distance_Å": 2.15, "stretching_constant_eV_per_Å2": 3.6}, {"to": "1 O", "distance_Å": 2.22, "stretching_constant_eV_per_Å2": -0.2}, {"to": "1 O", "distance_Å": 2.23, "stretching_constant_eV_per_Å2": 1.0}], "principal_stiffnesses_against_moving_that_atom_alone_eV_per_Å2": {"W": [38.1, 39.9, 41.8], "Hf in the pure crystal": [24.0, 25.2, 25.5]}}, "PBEsol": {"mean_conductivity_at_300_K_without_free_carriers_W_per_m_K": {"pure": 13.2, "1e17 per cm³": 13.2, "1e18 per cm³": 13.2, "1e19 per cm³": 13.1, "1e20 per cm³": 12.2, "1e21 per cm³": 8.61}, "defects_per_cm3_that_lower_it_by": {"a tenth": 1.4e+20, "half": "over 1e21"}, "with_1e20_defects_per_cm3": {"fall_at_300_K_percent": 7.4, "added_thermal_resistivity_at_300_K_m_K_per_kW": 6.0, "conductivity_at_300_K_with_part_of_the_scattering_W_per_m_K": {"the change of mass alone": 13.2, "the change of the bonds alone": 12.2}, "other_conductivities_W_per_m_K": {"along a, at 300 K": {"pure": 13.0, "with_defects": 12.0}, "along b, at 300 K": {"pure": 15.4, "with_defects": 14.2}, "across a and b, at 300 K": {"pure": 11.3, "with_defects": 10.5}, "at 200 K": {"pure": 22.2, "with_defects": 19.4}, "at 400 K": {"pure": 9.56, "with_defects": 9.07}, "at 600 K": {"pure": 6.33, "with_defects": 6.14}, "with boundaries that limit free paths to 20 nm, at 300 K": {"pure": 5.37, "with_defects": 4.99}, "with boundaries that limit free paths to 100 nm, at 300 K": {"pure": 8.44, "with_defects": 7.73}, "with boundaries that limit free paths to 1000 nm, at 300 K": {"pure": 11.4, "with_defects": 10.5}}, "below_which_half_of_the_heat_is_carried_by_relaxation_times_at_300_K": {"frequency_THz": {"pure": 2.3}, "free_path_nm": {"pure": 42}}, "mean_scattering_rates_of_phonons_at_300_K_per_ns": {"1.5 THz": {"by_the_defects": 0.87, "by_their_mass_alone": 0.0013, "by_their_bonds_alone": 0.87, "in_the_pure_crystal": 40}, "2 THz": {"by_the_defects": 3.4, "by_their_mass_alone": 0.0051, "by_their_bonds_alone": 3.4, "in_the_pure_crystal": 60}, "3 THz": {"by_the_defects": 21, "by_their_mass_alone": 0.045, "by_their_bonds_alone": 21, "in_the_pure_crystal": 120}, "4 THz": {"by_the_defects": 36, "by_their_mass_alone": 0.13, "by_their_bonds_alone": 36, "in_the_pure_crystal": 180}, "6 THz": {"by_the_defects": 52, "by_their_mass_alone": 0.16, "by_their_bonds_alone": 51, "in_the_pure_crystal": 320}, "8 THz": {"by_the_defects": 73, "by_their_mass_alone": 0.032, "by_their_bonds_alone": 73, "in_the_pure_crystal": 670}}}, "lowest_resonance": {"frequency_THz": 7.8}, "the_guest's_neighbours": [{"to": "1 O", "distance_Å": 1.88, "stretching_constant_eV_per_Å2": 14.8}, {"to": "1 O", "distance_Å": 1.9, "stretching_constant_eV_per_Å2": 11.8}, {"to": "1 O", "distance_Å": 1.99, "stretching_constant_eV_per_Å2": 7.7}, {"to": "2 O", "distance_Å": 2.02, "stretching_constant_eV_per_Å2": 6.4}, {"to": "1 O"}, {"to": "1 O"}], "Hf's_neighbours_in_the_pure_crystal": [{"to": "1 O", "distance_Å": 2.03, "stretching_constant_eV_per_Å2": 7.2}, {"to": "1 O", "distance_Å": 2.04, "stretching_constant_eV_per_Å2": 6.7}, {"to": "2 O", "stretching_constant_eV_per_Å2": 4.1}, {"to": "1 O", "distance_Å": 2.15, "stretching_constant_eV_per_Å2": 3.5}, {"to": "1 O", "distance_Å": 2.22, "stretching_constant_eV_per_Å2": 0.3}, {"to": "1 O", "distance_Å": 2.22, "stretching_constant_eV_per_Å2": 1.7}], "principal_stiffnesses_against_moving_that_atom_alone_eV_per_Å2": {"W": [35.2, 36.3, 39.0], "Hf in the pure crystal": [23.0, 24.4, 24.5]}}}, "structure": {"host": {"cell_in_Å": {"r²SCAN": {"a": 5.09, "b": 5.158, "c": 5.266, "β": 99.473}, "HSE06": {"a": 5.091, "b": 5.147, "c": 5.263, "β": 99.523}, "PBEsol": {"a": 5.075, "b": 5.156, "c": 5.243, "β": 99.625}}, "sites_in_r²SCAN": [["Hf", "4e", 0.2237, 0.0417, 0.2922], ["O", "4e", 0.0523, 0.7422, 0.5209], ["O", "4e", 0.4295, 0.1655, 0.6568]], "starting_structure": "a measured one from the Crystallography Open Database"}, "the_guest's_place_in_r²SCAN_as_fractions_of_the_cell": [0.225, 0.047, 0.29], "nearby_atoms_in_r²SCAN_in_Å_from_the_guest_with_x_along_a_and_y_in_the_plane_of_a_and_b": [["W", 0.0, 0.0, 0.0], ["O", 1.1, 1.38, -0.63], ["O", 1.56, -1.04, 0.23], ["O", -0.59, -1.38, -1.28], ["O", -1.48, 1.03, 0.89], ["O", 0.67, 0.57, 1.82], ["O", -1.09, 0.97, -1.57], ["O", -1.02, -1.5, 1.18], ["Hf", 2.46, -0.45, 2.2], ["Hf", 0.4, 2.14, -2.62], ["Hf", -0.44, 2.15, 2.63], ["Hf", -2.24, 2.58, -0.44], ["Hf", -2.23, -2.61, -0.4], ["Hf", -2.66, -0.47, 2.19]]}, "notes": {"on all the methods": ["These values are for this defect alone, spread at random, with no clusters or precipitates. The higher concentrations may be far more than the crystal can dissolve.", "A charged defect comes with free carriers or with other defects that balance its charge, and their own scattering is left out, as is any heat that carriers conduct. For a shallow dopant, the free carriers can scatter more than the dopant does.", "The charge's pull on the ions is included only within the supercell. In 16 tests in r²SCAN, carrying it on to 11 Å by Coulomb's law typically raised the added resistivity by about 10% (from −4 to +21%), so it's probably a little low here, unless other charges screen that pull. The rates at the lowest frequencies typically rose by half, and at most nearly threefold, while some others fell. In 56 more tests it moved the lowest resonance by over 10% in about a tenth, and at most by a factor of two.", "Spin–orbit coupling is left out.", "In r²SCAN, the added resistivity at 1e20 per cm³ changes by 0.71% without the finest mesh of wavevectors, by relaxation times, and by 22% if the second neighbours' own force constants come from the strain alone. So the change in the bonds reaches far, and some of it probably lies beyond the atoms that were moved.", "One of the pure crystal's shear moduli can be found from its long waves in two ways, which elasticity requires to agree. As speeds of sound, they differ by 9% in r²SCAN, probably from errors in the supercell's most distant force constants. ", "The fit of r²SCAN's third-order constants leaves 9.4% of the cubic forces unexplained, against 3 to 6% in most of our crystals, so the pure crystal's scattering is less sure.", "The pure crystal's own force constants and scattering rates were calculated once beforehand, in 731 core-hours, which the runs below leave out.", "VASP prints its BRMIX warning once in a charged cell's first, rough run, since that starts from neutral atoms' density. That one is harmless."]}, "run_times": ["r²SCAN relaxation in VASP (72 atoms): 512 s on 16 vCPUs (Intel Xeon).", "r²SCAN force constants in VASP, 3 runs (72 atoms): 1,734 to 2,043 s each on 16 vCPUs (AMD EPYC, Intel Xeon).", "the change in the force constants, and the supercell's stability, 4 runs: 1 to 2 s each on 4 vCPUs (AMD EPYC, Intel Xeon).", "r²SCAN relaxation in VASP (144 atoms): 1,121 s on 32 vCPUs (Intel Xeon).", "r²SCAN force constants in VASP, 4 runs (144 atoms): 1,430 to 2,541 s each on 32 vCPUs (AMD EPYC, Intel Xeon).", "the T-matrix, and the Boltzmann equation in phono3py, 3 runs: 183 to 216 s each on 16 vCPUs (Intel Xeon).", "the scattering's phase shifts, for any resonances, 3 runs: 56 to 62 s each on 16 vCPUs (AMD EPYC).", "HSE06 relaxation in VASP, 2 runs (72 atoms): 501 to 1,984 s each on 16 vCPUs (AMD EPYC, Intel Xeon).", "HSE06 force constants in VASP, 8 runs (72 atoms): 1,864 to 2,968 s each on 16 vCPUs (AMD EPYC, Intel Xeon).", "PBEsol relaxation in VASP (72 atoms): 629 s on 16 vCPUs (AMD EPYC).", "PBEsol force constants in VASP (72 atoms): 1,600 s on 16 vCPUs (Intel Xeon)."]}